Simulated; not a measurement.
{"formula": "HfO2", "space_group": "Fm-3m", "property": "Bader charges", "method": {"name": "r²SCAN, with Bader's analysis of the density", "program": "our DFT code", "known_error": "In our tests on over 100 crystals, our DFT code's and VASP's mean charges of an element differed by 0.01 e in the median, and by about 0.3 e at most, in perchlorates, where our DFT code's match a calculation with all the electrons."}, "notes": ["A Bader charge is not an oxidation state: in a salt it's usually smaller, and in an alloy it also counts how the atoms share the space.", "Our own script averages the atoms' charges, and gives any maximum of the density on a bond between two like atoms of a non-metal or metalloid to those atoms.", "The values leave out spin–orbit coupling.", "The remaining notes are on the crystal's structure and ground state.", "The gap in r²SCAN is typically 20 to 30% too narrow, by our tests."], "structure": {"cell": {"a": 5.058}, "sites": [["Hf", "4a", 0, 0, 0], ["O", "8c", 0.25, 0.25, 0.25]], "relaxed_in": "r²SCAN", "starting_structure": "a calculated one from the Materials Project"}, "values": {"mean_charges_e": {"Hf": 2.77, "O": -1.39}, "mean_basin_volumes_Å3": {"Hf": 9.6, "O": 11.4}}, "ground_state": {"method": "r²SCAN", "program": "our DFT code", "energy_above_hull_meV_per_atom": 81, "magnetic_order": "none"}, "notes_on_the_results": {"notes": ["The remaining notes are on the crystal's structure and ground state.", "The crystal lies 81 meV per atom above another structure of this formula, a measured one (COD 1528988) in space group P2_1/c."]}, "run_times": {"this_property": ["Our DFT code, r²SCAN single point with Bader charges (3 atoms, 11×11×11 k-mesh): 2 s on 4 vCPUs (AMD EPYC)."]}}